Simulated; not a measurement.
{"formula": "TiV2B", "space_group": "Cmcm", "property": "relaxed structure and formation energy", "method": {"name": "r²SCAN", "program": "dft", "known_error": "On alloys and other crystals with few anions or none in our tests, it missed measured formation enthalpies by 0.05 eV per atom and volumes by 1.5% on average. Its competing phases and elements may have used any of our builds. Put on one zero, their energies agreed within 0.13 meV per atom in nine of ten, but about one magnetic run in fifty ended in another state."}, "notes": ["A learned potential took the relaxation's first steps, and DFT finished it. No distortion of lower symmetry was looked for, except any that an order of spins or orbitals brings, so the crystal may be unstable against one.", "The hull is built from a list of measured and predicted phases of these elements, in the same method. Most of those were relaxed by a learned potential and then loosely by DFT, which in a few left the potential's cell as it was.", "In our tests the cohesive energies of 22 transition metals missed by 0.4 eV per atom on average, and a compound carries its elements' errors in proportion.", "The states at the Fermi level are averaged over about 0.1 eV.", "The formation energy is relative to ω-Ti (lower in r²SCAN than its usual form), bcc V and α-rhombohedral B.", "Our list of phases has no other structure of this formula, so none was compared."], "structure": {"cell": {"a": 3.163, "b": 8.903, "c": 6.92}, "sites": [["Ti", "4c", 0, 0.0613, 0.25], ["V", "8f", 0, 0.3534, 0.051], ["B", "4c", 0, 0.7693, 0.25]], "relaxed_in": "r²SCAN", "before_relaxation": {"source": "a calculated one from the Alexandria database", "space_group": "Cmcm", "cell": {"a": 3.176, "b": 8.895, "c": 6.943}, "sites": [["Ti", "4c", 0, 0.0617, 0.25], ["V", "8f", 0, 0.3541, 0.0513], ["B", "4c", 0, 0.7698, 0.25]]}}, "values": {"formation_energy_eV_per_atom": -0.404, "energy_above_hull_meV_per_atom": 96, "cohesive_energy_eV_per_atom": 5.46, "band_gap_eV": 0.0, "states_at_fermi_level_per_eV_per_atom": 0.84, "unenhanced_sommerfeld_coefficient_mJ_per_K2_per_mol_of_atoms": 1.97, "density_g_per_cm3": 5.47, "volume_Å3_per_atom": 12.18, "magnetic_order": "none", "dimensions_of_bonding": 3, "is_polar": false, "nearest_neighbours_Å": {"V–B": 2.23, "Ti–B": 2.44}, "neighbours": {"Ti": "3 B (2 at 2.44 and 1 at 2.60 Å), 10 V (4 at 2.72, 4 at 2.80 and 2 at 2.94 Å) and 2 Ti at 3.16 Å", "V": "3 B (2 at 2.23 and 1 at 2.35 Å), 6 V (4 at 2.53 to 2.75 and 2 at 3.16 Å) and 5 Ti (2 at 2.72, 2 at 2.80 and 1 at 2.94 Å)", "B": "6 V (4 at 2.23 and 2 at 2.35 Å) and 3 Ti (2 at 2.44 and 1 at 2.60 Å)"}, "lowest_mixture_of_other_formulas": [{"formula": "V3B2", "space_group": "P4/mbm", "share_of_atoms": 0.625, "formation_energy_eV_per_atom": -0.796, "structure_is_from": "the Materials Project"}, {"formula": "TiV2", "space_group": "I4/mmm", "share_of_atoms": 0.188, "formation_energy_eV_per_atom": -0.016, "structure_is_from": "Alexandria"}, {"formula": "Ti", "share_of_atoms": 0.188}], "energy_above_that_mixture_meV_per_atom": 96}, "notes_on_the_results": {"notes": ["No lower state came from starting with parallel or opposed spins."]}, "run_times": {"relaxation_and_ground_state": ["The learned potential PET-OMat, first guess at the structure, which DFT may not use (8 atoms): 11 s on 4 vCPUs (Intel Xeon).", "r²SCAN single point, 8 runs (8 atoms): from 14 s (400 k-points, light settings) to 50 s (400 k-points, spin-polarised, light settings) on 4 vCPUs (Intel Xeon), summing to 3.7 min.", "r²SCAN single point, 3 runs (spin-polarised, light settings): from 8 s (8 atoms, 400 k-points) to 8 s (16 atoms, 200 k-points) on 16 vCPUs, summing to 24 s.", "r²SCAN relaxation (8 atoms, 432 k-points, 7 steps): 9 s on 16 vCPUs (AMD EPYC).", "r²SCAN single point with band energies (8 atoms, 432 k-points, bands at 360 k-points): 13 s on 16 vCPUs (Intel Xeon).", "Together these used 28 vCPU-minutes."]}}